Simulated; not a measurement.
{"formula": "YTiCo2", "space_group": "P4/mmm", "property": "magnetic moments under pressure", "method": {"name": "r²SCAN, from cells of slightly less and more volume with the shape and atoms relaxed, at 0 K", "program": "dft", "known_error": "In our tests of r²SCAN on three strongly magnetic metals, the net moment's fall with pressure was within 12% of the measured one in two of them, but three times too small in YFe₂, and in 29 crystals whose d ln m/d ln V was 1 or more, another meta-GGA found no magnetic order in half, and typically differed by a factor of two in the rest."}, "notes": ["The remaining notes are on the crystal's structure and ground state.", "r²SCAN puts the magnetic metals Cr, Fe and Co too low in energy beside many of their compounds, so one that has been made can seem unstable, most of all where that element is among its competing phases.", "r²SCAN can give a metal moments that are too large, or that the real one lacks, and can choose the wrong order."], "values": {"log_moment_slope_with_log_volume": 1.63, "hydrostatic_bulk_modulus_GPa": 105}, "structure": {"cell": {"a": 3.119, "c": 6.6}, "sites": [["Y", "1a", 0, 0, 0], ["Ti", "1b", 0, 0, 0.5], ["Co", "2h", 0.5, 0.5, 0.2959]], "relaxed_in": "r²SCAN", "starting_structure": "a calculated one from the Alexandria database"}, "ground_state": {"method": "r²SCAN", "program": "dft", "energy_above_hull_meV_per_atom": 64, "magnetic_order": "antiferromagnetic"}, "notes_on_the_results": {"notes": ["With 2% less and more volume (steps of 0.02 in ln V), and the shape and atoms relaxed, in the same magnetic order, the pressure changes by +2.20 and −2.01 GPa, which is a bulk modulus of 105 GPa. Each 1% of volume changes a by 0.39% and c by 0.23%.", "The integral of the spin density's size, which is 0.89 μB per atom, changes by −3.26% when squeezed and by +3.26% when stretched, so d ln m/d ln V is 1.63."]}, "run_times": {"this_property": ["r²SCAN relaxation in a fixed cell, 5 runs (8 atoms, 676 k-points, spin-polarised): from 18 s to 30 s (both of those: 3 steps) on 16 vCPUs (Intel Xeon), summing to 1.8 min."]}}